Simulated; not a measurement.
{"formula": "LiSr2US5", "space_group": "Cmc2_1", "property": "refractive index and optical absorption", "method": {"name": "r²SCAN by independent particles, moved to HSE06's gap, without excitons, local fields, phonons or spin–orbit coupling", "program": "dft", "known_error": "We have no test on magnets, and in our tests on 54 other crystals with direct gaps over 1.2 eV, it missed the refractive index measured below the gap by 3% on average."}, "notes": ["In a magnet one shift for all transitions is crude, and those within an ion's own shell, which colour many such crystals, are missing. With uranium, spin–orbit coupling could lower the edge by anything from almost nothing to about 1.2 eV, and no value from this spectrum is corrected for that. If p, d or f levels of uranium form a band edge, spin–orbit coupling mixes them, which can brighten a weak or forbidden transition, though not one that parity forbids. r²SCAN misplaces the f levels of uranium, so the transitions from or to them are unreliable.", "Spin–orbit coupling, which is left out, splits a partly filled f shell, and may change the gap and this spectrum markedly.", "The onsets share the error of HSE06's gap. We have no test on such magnets, and in our tests on four magnetic dioxides of actinides HSE06 missed the measured gap by 0.3 eV on average.", "The remaining notes are on the crystal's structure and ground state.", "A partly filled 5f shell has several states in r²SCAN, and a calculation can end in one that is up to 0.1 eV per atom above the lowest, with another gap and another ranking of the magnetic orders.", "The ground state's moments on uranium are the spins alone, without the orbital moments that spin–orbit coupling brings. The real moments on uranium, and their order, may be quite different, or they may vanish.", "r²SCAN puts the filled 5f levels of uranium too high and the empty ones too low, so the real gap may be much wider than r²SCAN's.", "With spin–orbit coupling a gap in r²SCAN is usually too narrow, so it needn't be nearer the real one than the gap without.", "r²SCAN can choose the wrong magnetic order, or give one to a crystal that really has none."], "caution": "The crystal's structure or ground state is in some doubt; see the notes after the results.", "values": {"refractive_index_at_long_wavelengths": 2.33, "electronic_permittivity": 5.44, "refractive_index_at_589_nm": 2.53, "refractive_index_at_589_nm_by_polarisation": {"along a": 2.56, "along b": 2.66, "along c": 2.37}, "birefringence_at_long_wavelengths": 0.223, "birefringence_at_589_nm": 0.295, "abbe_number": null, "onset_of_direct_absorption_at_1_per_μm_eV": 2.34, "onset_above_band_gap_eV": 0.3, "onset_of_direct_absorption_at_10_per_μm_eV": 3.0, "direct_absorption_at_589_nm_per_μm": 0, "efficiency_of_an_ideal_solar_cell_0.5_μm_thick_by_direct_absorption_percent": 13.2}, "structure": {"cell": {"a": 4.093, "b": 17.034, "c": 12.639}, "sites": [["Li", "4a", 0, 0.0569, 0], ["Sr", "4a", 0, 0.3807, 0.1348], ["Sr", "4a", 0, 0.4084, 0.7724], ["U", "4a", 0, 0.2857, 0.4239], ["S", "4a", 0, 0, 0.6684], ["S", "4a", 0, 0.1355, 0.4453], ["S", "4a", 0, 0.2029, 0.0584], ["S", "4a", 0, 0.2248, 0.7842], ["S", "4a", 0, 0.431, 0.396]], "relaxed_in": "r²SCAN", "starting_structure": "a calculated one from the Alexandria database"}, "ground_state": {"method": "r²SCAN", "program": "dft", "energy_above_hull_meV_per_atom": 30, "magnetic_order": "antiferromagnetic"}, "notes_on_the_results": {"notes": ["Every transition is moved up by 1.00 eV, which makes the least direct gap 2.12 eV, as in HSE06. The band gap in HSE06 is 2.04 eV, and without phonons nothing is absorbed between the two.", "The transition across r²SCAN's least direct gap is forbidden or nearly so: its Kane energy 2|p|²/m is under 0.01 eV. The first transition at that point whose mean Kane energy is 1 eV or more lies 2.62 eV higher.", "The polarisations' onsets lie close together: their spread, from where one reaches 1 per μm to where all do, is 0.06 eV.", "Up to 9 eV, the mean ε₂, smoothed by 0.1 eV, has peaks of 4.8 at 3.8 eV, 4.8 at 5.5 eV and 6.0 at 8.3 eV.", "The mean index rises by 0.1843 from 656 to 486 nm, for an Abbe number of 8.3, which doesn't count, since the crystal absorbs at or near those wavelengths.", "Sunlight (AM1.5G) offers 13.7 mA/cm² above the band gap of 2.04 eV, of which a film 500 nm thick on a mirror, with no reflection at its front, absorbs 8.3 by direct transitions. With only the radiative loss of a perfect absorber with that gap, a film's efficiency would be 13.2%.", "The remaining notes are on the crystal's structure and ground state.", "The ground state's band edges weren't searched for again with spin–orbit coupling, so its gap with that may be too wide."]}, "run_times": {"this_property": ["HSE06 single point with band energies, 2 runs (36 atoms, 8 k-points, bands at 4 k-points, spin-polarised): 15 to 16 min each on 32 vCPUs (Intel Xeon).", "PBEsol+U single point, 2 runs (36 atoms, 4 k-points, spin-polarised): 49 to 79 s each on 4 vCPUs (Intel Xeon).", "PBEsol+U search for the lowest filling of the orbitals (36 atoms, 4 k-points, spin-polarised, light settings): 50 s on 4 vCPUs (Intel Xeon).", "r²SCAN single point with independent-particle optics, 2 runs (36 atoms, 72 k-points, spin-polarised): 2.7 min (1 k-point for the optics, 141 empty bands) and 43 min (249 empty bands, k·p interpolation between the k-points) on 16 vCPUs (AMD EPYC).", "Together these used 29 vCPU-hours."]}}